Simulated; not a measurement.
{"formula": "HTeO3", "space_group": "Pna2_1", "property": "point defect", "of": {"defect": "O vacancy", "site": ["O", "4a", 0.1484, 0.838, 0.2204]}, "method": {"name": "HSE06 supercell at one k-point, with the atoms held where r²SCAN+rVV10 left them after a search in PBEsol, and corrected for its size", "program": "VASP 6.6.1, with our DFT code for the band gap and the permittivities, and pydefect 0.10.1 for the correction", "known_error": "Seven anion vacancies' levels were 0.5 eV from measured ones on average."}, "notes": ["VASP then ran HSE06 on seven of the defect's structures and on the perfect cell, with the atoms held. Those are the states that were stable in r²SCAN or might become so, and the hybrid hasn't tested any other charge. The valence-band top is the perfect cell's highest level, moved by r²SCAN's step from its k-point to the true top, and the gap of 4.0 eV is HSE06's by our DFT code. These values leave out spin–orbit coupling, which hardly changes the ground state's gap.", "The remaining notes are on the crystal's structure and ground state.", "The gap in r²SCAN+rVV10 is typically 20 to 30% too narrow, by our tests."], "caution": "Some of these results are doubtful; see the notes after them.", "values": {"host_band_gap_eV": 3.96, "stable_charges": null, "transition_levels": [{"charges": "+2/0", "above_valence_band_eV": 0.62, "below_conduction_band_eV": 3.34}, {"charges": "0/-2", "above_valence_band_eV": null, "below_conduction_band_eV": null}, {"charges": "-2/-4", "above_valence_band_eV": null, "below_conduction_band_eV": null}]}, "structure": {"cell": {"a": 12.017, "b": 8.018, "c": 4.726}, "sites": [["H", "4a", 0.2224, 0.1145, 0], ["H", "4a", 0.2495, 0.385, 0.1966], ["Te", "4a", 0.0603, 0.6404, 0.0437], ["Te", "4a", 0.1104, 0.0343, 0.4099], ["O", "4a", 0.0152, 0.9073, 0.6687], ["O", "4a", 0.0492, 0.546, 0.4057], ["O", "4a", 0.0762, 0.2349, 0.6123], ["O", "4a", 0.1484, 0.838, 0.2204], ["O", "4a", 0.209, 0.1693, 0.1837], ["O", "4a", 0.2323, 0.0048, 0.6764]], "relaxed_in": "r²SCAN+rVV10", "starting_structure": "a calculated one from the Materials Project"}, "ground_state": {"method": "r²SCAN+rVV10", "program": "our DFT code", "energy_above_hull_meV_per_atom": 0, "magnetic_order": "none"}, "notes_on_the_results": {"notes": ["Charges from +2 to −4 were calculated, in a supercell of 80 atoms whose images lie 9.3 Å apart. There, at one mean-value k-point, away from Γ, VASP relaxed 23 defect structures with PBEsol, and then, with r²SCAN+rVV10, the best at each charge that the defect held. A relaxation stops, often at its first step in the second functional, once it is predicted to gain under 4 meV more in the first or 8 meV in the second, and that gain is counted. One that runs out of steps may have up to 50 meV left. The size correction (after Kumagai and Oba) uses a static permittivity of 9.2 to 14.8 by axis. Of three sites it is on the one that is lowest at a charge of 0, by 1.54 and 2.14 eV in PBEsol. Its other charges were started only there, and on another site its levels may differ. Of the six sites that O has, only three were calculated.", "The study in r²SCAN has these doubts. At a charge of −2, but for the move of the conduction-band bottom to HSE06's, electrons are bound hardly more deeply than in the perfect crystal, if at all, and may lie on the host. So that charge isn't counted. At a charge of −4, but for the move of the conduction-band bottom to HSE06's, electrons are bound hardly more deeply than in the perfect crystal, if at all, and may lie on the host. So that charge isn't counted. Whether a charge more negative than 0 is stable isn't known, since that turns on an energy that this method can't give. The hybrid ran only on its structures, so a level beside a charge of −2 and −4 isn't settled here either.", "As the Fermi level rises through the gap, the defect's charge seems to go from +2 to 0, then −2, then −4. (+2/0) lies 0.62 eV above the valence-band top and 3.34 eV below the conduction-band bottom. It takes more than one electron at once, but there the charge +1 lies 0.03 eV higher, so near that a negative U isn't shown. (0/−2) isn't settled, and came out 2.87 eV above the valence-band top and 1.09 eV below the conduction-band bottom. It takes more than one electron at once (negative U), and there the charge −1 lies 0.47 eV higher. (−2/−4) isn't settled, and came out 3.01 eV above the valence-band top and 0.95 eV below the conduction-band bottom. It takes more than one electron at once (negative U), and there the charge −3 lies 0.46 eV higher.", "Counting from the valence-band top, the study from r²SCAN+rVV10's energies, in the same gap, has (+2/+1) at 0.61 eV; (+1/0) at 0.62 eV; (0/−2) at 2.88 eV; (−2/−4) at 3.04 eV. Not all of that study's levels are settled.", "At a charge of 0, its 2 nearest Te (at first 1.87 to 2.08 Å away) move by up to 0.2 Å outwards and 0.2 Å inwards. At a charge of −2, its 2 nearest Te (at first 1.87 to 2.08 Å away) move by up to 0.2 Å outwards and 0.2 Å inwards. At a charge of +2, its 2 nearest Te (at first 1.87 to 2.08 Å away) move about 0.25 Å outwards. At a charge of −4, its 2 nearest Te (at first 1.87 to 2.08 Å away) move by up to 0.2 Å outwards.", "At a charge of 0, HSE06 leaves a force of 1.0 eV/Å, net of any in the perfect cell, on an atom, so that state might gain up to some tenths of an eV by relaxing.", "HSE06 often makes so wide a gap too narrow, by a few tenths of an eV or, in the widest, by over 2 eV, so levels may lie further from one edge or both than is given, and one just inside the true gap may be missed.", "The remaining notes are on the crystal's structure and ground state.", "Only estimates put some other structures of this formula higher, so one may still be lower. They rest partly on a stored DFT result in our DFT code's r²SCAN+D4, shifted by a fit to the scale of our DFT code's r²SCAN+rVV10, and partly on a structure that a learned potential relaxed, and DFT didn't."]}, "run_times": {"this_property": ["Our DFT code, r²SCAN single point (40 atoms, 24 k-points): 26 s on 4 vCPUs (AMD EPYC).", "Our DFT code, r²SCAN single point (40 atoms, 96 k-points): 20 s on 16 vCPUs (AMD EPYC).", "Our DFT code, r²SCAN single point with band energies, 4 runs (40 atoms): from 10 s (24 k-points, bands at 7 k-points) to 26 s (24 k-points, bands at 44 k-points) on 16 vCPUs, summing to 62 s.", "Our DFT code, HSE06 single point with band energies (40 atoms, 18 k-points, bands at 2 k-points): 4.5 min on 16 vCPUs (Intel Xeon).", "Our DFT code, r²SCAN DFPT Γ-point phonons, permittivity and Born charges with their ground state (40 atoms, 24 k-points, further k-points of its own for the field's response): 4.7 min on 16 vCPUs (Intel Xeon).", "pydefect, finite-size charge corrections, 30 runs: 2 to 5 s each on 4 vCPUs (AMD EPYC), summing to 78 s.", "Its runs, timed or not, include those on the perfect crystal, and the semilocal search for the defect's structures."]}}